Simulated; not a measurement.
{"formula": "Na3LiPu2O6", "space_group": "C2/m", "property": "effective masses", "method": {"name": "r²SCAN without spin–orbit coupling or phonons, as the bare bands' conductivity masses, averaged over each edge's carriers at 300 K", "program": "The DFT code and BoltzTraP2 26.3.1"}, "notes": ["A carrier's mass is the harmonic mean over directions.", "The distance to the next band is the least at one k-point, among the states within 0.1 eV of the edge.", "The moments are held in their order, which a real crystal may have lost at 300 K. Another order, even of nearly the same energy, can halve or double a heavy mass.", "Values are capped at 50 mₑ. A heavier mass is only rough, and the interpolation's noise can make it far too light.", "In reality an actinide's 5f bands are much changed by spin–orbit coupling and by correlation, which are left out, so the figures for any edge that is made of them are only a rough guide.", "The remaining notes are on the crystal's structure and ground state.", "A partly filled 5f shell has several states in r²SCAN, and a calculation can end in one that is up to 0.1 eV per atom above the lowest, with another gap and another ranking of the magnetic orders.", "r²SCAN puts the filled 5f levels of plutonium too high and the empty ones too low, so the real gap may be much wider than r²SCAN's, as it was by 1.5 to 2 eV in our tests of three dioxides.", "With spin–orbit coupling a gap in r²SCAN is usually too narrow, so it needn't be nearer the real one than the gap without.", "r²SCAN can choose the wrong magnetic order, or give one to a crystal that really has none."], "caution": "Some of these results are doubtful; see the notes after them.", "structure": {"cell": {"a": 5.804, "b": 10.215, "c": 5.764, "beta": 109.09}, "sites": [["Na", "2a", 0, 0, 0], ["Na", "4g", 0, 0.3457, 0], ["Li", "2d", 0, 0.5, 0.5], ["Pu", "4h", 0, 0.1657, 0.5], ["O", "4i", 0.2237, 0, 0.7182], ["O", "8j", 0.248, 0.3242, 0.7167]], "relaxed_in": "r²SCAN", "starting_structure": "a calculated one from the Alexandria database"}, "values": {"electron_mass_mₑ": 9.8, "electron_masses_by_direction_mₑ": {"at 6° from a": 3.6, "at 6° from the normal to the ab plane": 34, "along b": "over 50"}, "electron_density_of_states_mass_mₑ": 12, "effective_density_of_conduction_states_at_300_K_per_cm3": 1.1e+21, "distance_to_the_next_conduction_band_of_its_spin_eV": 0.01, "hole_mass_mₑ": 18, "hole_masses_by_direction_mₑ": {"at 3° from [10−1]": 9.7, "at 3° from [101]": 18, "along b": "over 50"}, "hole_density_of_states_mass_mₑ": 22, "effective_density_of_valence_states_at_300_K_per_cm3": 2.6e+21, "distance_to_the_next_valence_band_of_its_spin_eV": 0.0}, "ground_state": {"method": "r²SCAN", "program": "dft", "energy_above_hull_meV_per_atom": 35, "magnetic_order": "antiferromagnetic"}, "notes_on_the_results": {"notes": ["Electrons: 3.63 mₑ at 6° from a, 33.8 at 6° from the normal to the ab plane and 1300 along b, with a harmonic mean of 9.82. Their density-of-states mass, with all bands and valleys, is 12.3 mₑ. At the edge's own wavevector, the next band of its spin lies 0.05 eV higher. Among the states within 0.1 eV of the edge, that vertical distance falls to about 0.01 eV.", "Holes: 9.65 mₑ at 3° from [10−1], 18.3 at 3° from [101] and 220 along b, with a harmonic mean of 18.4. Their density-of-states mass, with all bands and valleys, is 21.9 mₑ. Two bands of one spin meet at the edge, to within 5 meV.", "The gap of these bands, 1.15 eV, is well under HSE06's, 2.96, so their edges may be other states than the real ones, or have other shapes.", "The magnetic cell is twice as large as the crystal's primitive cell. That folds the bands, so the next band can be the same one, brought from another wavevector.", "The remaining notes are on the crystal's structure and ground state.", "The ground state's moments on plutonium are the spins alone, without the orbital moments that spin–orbit coupling brings. The real moments on plutonium, and their order, may be quite different, or they may vanish."], "on_the_method": {"known_error": "We have no test on magnets or on bands as narrow as its electrons' and holes', whose masses depend strongly on the functional, and whose real carriers often hop as small polarons."}}, "run_times": {"this_property": ["r²SCAN single point with band energies, 6 runs (24 atoms, 144 k-points, spin-polarised): from 1.9 min (bands at 2 k-points) to 3.6 min (bands at 320 k-points) on 16 vCPUs (Intel Xeon), summing to 17 min.", "BoltzTraP2, band interpolation and Boltzmann transport (24 atoms, 20 bands, 540 irreducible k-points): 12 s on 4 vCPUs (AMD EPYC).", "Together these used 4.4 vCPU-hours."]}}